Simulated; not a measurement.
{"material": "amorphous C₅₅Si₃₃N₁₂ at 2.682 g/cm³", "nominal_atomic_percent": {"C": 55.0, "N": 12.0, "Si": 33.0}, "how_its_cells_were_made": "Learned potentials (NEPs) cooled 6 melts of about 100 atoms (starting temperature 3900 to 4200 K) at 8.5 to 36 K/ps, at the stated density. Of several coolings of each, the amorphous one of lowest energy was annealed by the learned potential PET-MAD. The amorphous ones were 6 from NEP89. VASP, in r²SCAN+rVV10 without spin, then relaxed each glass's atoms at 0 K. Springs hindered gas molecules from forming while it was hot. The density is an input. So fast a quench leaves far more dangling bonds than a real film has, and the composition may really crystallise or unmix.", "cell": "Number 1 of 6. One cell's values scatter about the glass's.", "atoms_in_the_cell": {"C": 55, "N": 12, "Si": 33}, "structure": {"method": "A learned potential's quench, last relaxed in r²SCAN+rVV10 by our DFT code.", "cubic_cell_side_angstrom": 10.282, "positions_angstrom": {"C": [[3.64, 7.79, 8.09], [9.28, 6.67, 4.07], [6.33, 2.26, 2.41], [9.37, 8.84, 5.44], [6.77, 1.15, 3.26], [6.12, 2.09, 5.49], [6.91, 1.29, 4.68], [2.95, 7.41, 6.83], [7.38, 8.98, 3.73], [7.91, 0.5, 5.34], [6.62, 2.47, 6.73], [1.32, 4.02, 6.97], [7.23, 7.6, 8.34], [0.03, 3.82, 6.52], [5.0, 0.52, 7.65], [2.61, 2.99, 10.03], [1.01, 8.99, 6.98], [6.44, 8.4, 9.26], [2.16, 1.11, 4.64], [6.52, 9.64, 1.51], [1.62, 7.79, 6.46], [8.57, 1.16, 6.42], [5.73, 4.13, 0.07], [6.85, 10.12, 2.87], [7.73, 6.56, 7.81], [7.97, 2.31, 7.0], [5.5, 3.96, 8.84], [0.54, 3.83, 2.77], [1.12, 1.66, 3.95], [0.89, 3.2, 4.19], [1.64, 6.05, 4.61], [3.06, 1.62, 5.63], [3.5, 3.7, 2.23], [0.24, 1.25, 7.95], [9.93, 7.57, 4.97], [5.16, 5.0, 7.99], [5.68, 7.3, 10.13], [1.36, 0.62, 8.46], [5.49, 6.24, 2.52], [8.64, 3.03, 0.9], [8.25, 9.48, 4.86], [8.14, 5.42, 7.16], [8.7, 7.24, 1.06], [10.16, 2.45, 8.77], [3.4, 5.88, 0.15], [4.08, 4.43, 5.09], [10.0, 3.59, 5.1], [0.96, 7.15, 5.38], [8.76, 3.77, 4.52], [2.94, 6.63, 3.95], [8.25, 5.98, 0.76], [10.14, 9.57, 6.43], [3.61, 9.91, 10.1], [1.67, 9.65, 8.01], [9.77, 0.59, 6.93]], "N": [[3.99, 9.27, 5.04], [1.06, 1.32, 1.1], [9.8, 9.34, 2.06], [1.23, 7.84, 10.08], [5.51, 6.92, 5.41], [4.04, 0.57, 2.55], [7.93, 6.33, 4.26], [1.92, 9.27, 2.89], [0.58, 4.95, 9.91], [1.06, 6.7, 1.91], [8.85, 0.16, 10.08], [6.46, 1.47, 9.75]], "Si": [[1.61, 6.18, 0.24], [2.2, 4.34, 5.37], [8.13, 8.7, 2.01], [9.6, 1.62, 0.06], [2.42, 7.68, 2.56], [4.83, 9.33, 8.6], [3.9, 4.12, 0.49], [1.81, 3.03, 1.59], [1.3, 3.66, 8.86], [6.41, 5.78, 0.86], [4.43, 2.65, 4.98], [4.64, 9.78, 1.35], [4.4, 7.23, 1.29], [6.49, 7.2, 3.97], [9.12, 4.62, 10.16], [5.41, 5.23, 6.1], [4.12, 0.31, 6.19], [0.4, 5.68, 3.24], [2.49, 8.66, 9.25], [2.36, 1.13, 9.96], [7.22, 10.18, 10.09], [7.66, 5.0, 5.41], [6.76, 2.66, 0.73], [8.92, 3.69, 7.85], [4.58, 2.26, 2.8], [3.92, 7.54, 5.3], [0.05, 8.01, 1.06], [0.71, 0.25, 2.55], [3.11, 10.11, 3.8], [4.09, 5.18, 3.37], [5.74, 2.1, 8.3], [4.5, 6.43, 8.97], [9.0, 3.43, 2.66]]}}, "density": {"method": "It's an input.", "g_per_cm3": 2.68}, "pressure": {"method": "The static pressure at that density, in r²SCAN+rVV10 by our DFT code.", "known_error": "It was within 1.5 GPa of VASP's in 19 films. It depends on the quench, and isn't a prediction of a deposited film's stress.", "gpa": -1.1}, "thermal_conductivity": {"method": "Calculated by the harmonic theory of Allen and Feldman, in r²SCAN+rVV10 without spin, by our plane-wave PAW DFT code. That relaxed the cell's atoms again at its volume, to 0.003 eV/Å, and found its force constants by perturbation theory, at 500 eV and the k-point (¼, ¼, ¼). They were interpolated to 4×4×4 wavevectors. The long-ranged forces of the Born charges are left out in this cell, where the filled and empty levels at that k-point, which may be a defect's, lie within 0.5 eV, and the levels there are smeared by 0.05 eV. A mode's diffusivity sums its couplings to the others by the heat flux, and we gave that sum's delta function a Gaussian's standard deviation of 1.9 meV, which is four spacings of the lower half of the modes. The modes have Bose–Einstein statistics, and the structure is frozen at every temperature. Anharmonicity, the long free paths of sound waves, any electrons' heat and a film's interfaces are left out.", "known_error": "It failed its check, and can read far too low. For 17 films of silicon nitride, silicon and carbon at room temperature, it gave a median 0.7 of the measured value, and 0.4 to 1.0 for eight in ten. It told them apart no better than one constant does. Hydrogenated silicon came out at a third of the measured value, and a bulk diamond-like carbon at under a tenth. Three carbon films read 0.8 to 1.5 at room temperature, and 0.4 to 0.9 at 100 K.", "cautions": ["Some of these results are doubtful; see the notes after them."], "at_300_k_w_per_m_k": 1.19, "along_x_y_and_z_at_300_k_w_per_m_k": [1.18, 1.19, 1.22], "by_temperature_w_per_m_k": {"100 K": 0.459, "150 K": 0.74, "200 K": 0.946, "250 K": 1.09, "300 K": 1.19, "400 K": 1.32, "500 K": 1.39, "600 K": 1.44}, "notes_on_the_results": {"cautions": ["In this cell, halving or doubling the Gaussian changes the value at 100 K by 17%."]}}, "run_times": ["r²SCAN+rVV10 relaxation, perturbation theory and Allen–Feldman sums in our DFT code (100 atoms): 403 s on 16 vCPUs (AMD EPYC)."]}